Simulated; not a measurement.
{"formula": "AgVF5", "space_group": "C2/c", "property": "surface energy and band edges", "of": {"face": "(1 0 -2)", "termination": "F, with AgVF3 at 0.19 Å beneath it as cut"}, "method": {"name": "r²SCAN+U (U = 1 eV on V) on a slab", "program": "dft"}, "notes": ["The cut breaks 7.5 Ag–F (2.40 to 2.50 Å) and 3.7 V–F (1.93 Å) bonds per nm², for the two new faces together.", "In the slab's middle, the orbitals that have a U started from the crystal's own filling. Near its faces they went on from a thinner slab's, which had started from that too. The free atoms were slightly shaken. The outer ions' other fillings weren't searched, and one may lie lower.", "The slab is bare and stoichiometric. A learned potential (PET-OMat) chose its cut and starting positions, from which r²SCAN+U relaxed it, with its middle held.", "The remaining notes are on the crystal's structure and ground state.", "In our tests on five chlorides and bromides, the gap in r²SCAN with a U was up to 1.5 eV too narrow. We have tested no fluoride, whose gap may be several eV too narrow.", "r²SCAN+U can choose the wrong magnetic order, or give one to a crystal that really has none.", "A U can give moments to a compound with one d electron that really has none, as it does the metal SrVO₃, and VO₂, whose ions really pair."], "caution": "Some of these results are doubtful; see the notes after them.", "values": {"surface_energy_J_per_m2": null, "ionisation_energy_eV": null, "electron_affinity_eV": null}, "structure": {"cell": {"a": 8.879, "b": 6.523, "c": 7.658, "beta": 112.26}, "sites": [["Ag", "4e", 0, 0.5201, 0.25], ["V", "4a", 0, 0, 0], ["F", "4e", 0, 0.9609, 0.25], ["F", "8f", 0.0529, 0.2764, 0.5018], ["F", "8f", 0.2089, 0.0678, 0.0999]], "relaxed_in": "r²SCAN+U (U = 1 eV on V)", "starting_structure": "a calculated one from the Open Quantum Materials Database", "slab": {"atoms": 126, "thickness_A": 17.2, "surface_cell": {"a": 6.52, "b": 16.46, "gamma": 90.0}}}, "ground_state": {"method": "r²SCAN+U", "program": "dft", "energy_above_hull_meV_per_atom": 0, "magnetic_order": "antiferromagnetic", "kind_of_order_is_decided_in_this_method": false}, "notes_on_the_results": {"notes": ["The slab, or the cell that it's set against, may not have kept the crystal's state of spins and orbitals. More than 3.5 Å below the face, neighbouring atoms move 1.2 Å against each other as the slab relaxes, so it may no longer be a piece of this crystal. So its figures are unreliable, and none is given as a value.", "The remaining notes are on the crystal's structure and ground state.", "The magnetic order is undecided, since the lowest states are too close to rank with confidence.", "The gap depends on the order: in r²SCAN+U and on the same k-points, another state, with a net moment of 1.0 μB per formula unit, has a gap that is 0.19 eV narrower."], "on_the_method": {"known_error": "None applies, since it gives no value."}}, "run_times": {"this_property": ["The learned potential PET-OMat, first guess at the structure, which DFT may not use (14 atoms): 9 s on 4 vCPUs (Intel Xeon).", "The learned potential PET-OMat, screening and relaxations of candidate slabs, 4 runs: from 2.6 min (at most 96 atoms, 1 face) to 8.5 min (at most 96 atoms, 14 faces) on 16 vCPUs (Intel Xeon), summing to 18 min.", "r²SCAN+U relaxation in a fixed cell, 7 runs (spin-polarised): from 44 s (14 atoms, 180 k-points, 5 steps) to 36 min (126 atoms, 8 k-points, cell with vacuum, 24 steps) on 16 vCPUs (AMD EPYC), summing to 64 min.", "r²SCAN+U single point, 7 runs (spin-polarised): from 16 s (14 atoms, 180 k-points) to 4.5 min (126 atoms, 10 k-points, cell with vacuum) on 16 vCPUs (AMD EPYC), summing to 10 min.", "r²SCAN+U single point with band energies, 2 runs (spin-polarised): 13 s (14 atoms, 128 k-points, bands at 1 k-point) and 9.7 min (126 atoms, 10 k-points, bands at 17 k-points, cell with vacuum) on 16 vCPUs (AMD EPYC).", "r²SCAN+U single point with band energies (14 atoms, 45 k-points, bands at 1 k-point, spin-polarised): 19 s on 4 vCPUs (Intel Xeon).", "HSE06 single point with band energies (14 atoms, 45 k-points, bands at 4 k-points, spin-polarised): 54 s on 16 vCPUs (AMD EPYC).", "Together these used 27 vCPU-hours.", "These runs were for 3 cuts of its faces together."]}}